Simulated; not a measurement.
{"property": "capture of carriers at a defect's level", "host": "α-Al₂O₃", "formula": "Al2O3", "space_group": "R-3c", "defect": "C on a site of O next to Y on a site of Al", "symbol": "C_O–Y_Al", "level": "(+2/+1)", "method": "Every value is calculated by DFT, and not measured, in our plane-wave PAW DFT code. Each is under its method's name: the screened hybrid HSE06; DD-r²SCAN, which is r²SCAN with a share of 1/ε∞ = 0.322 of unscreened exact exchange; the middle-range hybrid HISS; or plain r²SCAN, whose gap is too narrow. The cell has 190 sites, on r²SCAN's lattice, with one mean-value k-point and smooth cutoffs centred on 510 eV (HSE06 and HISS) and 540 eV (DD-r²SCAN and r²SCAN). Each charge's start came from a search of many sites, shapes and spins in r²SCAN and HSE06, on an earlier build. HSE06 relaxed those starts. To find two states that a downhill path joins, one charge's structure is then given the other charge and relaxed. Each method relaxed both states at those spins, and followed each along the line through the minima, with closed shells kept unpolarised. Lower electronic states were searched for at both minima's structures, and not at the other points. The points take a looser SCF tolerance than the default, which moved a test's energy by under 0.2 meV. Where the carrier leaves its orbital on the defect, the difference of the two curves is extended as a straight line. Levels have Kumagai and Oba's correction (Phys. Rev. B 89, 195205), and count from that method's own band edges. The ions beyond the cell are added, as a second vibration that a point charge displaces, to the relaxation energies, Huang–Rhys factors, light, barriers and cross-sections. Cross-sections follow Alkauskas, Yan and Van de Walle (Phys. Rev. B 90, 075202), on each method's anharmonic curves. All take HSE06's electron–phonon coupling with the bands within 26 meV of the edge, uncorrected for the cell's charge, and a point charge's Sommerfeld factor at HSE06's harmonic mean mass. That analysis is by our own code. There is no spin–orbit coupling, dispersion term, vibrational entropy or narrowing of the gap by vibrations.", "lab_check": {"result": "This kind missed most of the marks that were set before it was compared with measurements. Only its levels passed. The figures are HSE06's, mostly for Si, Ge and GaN, and no gate oxide or silicon nitride was checked.", "levels": "Passed in HSE06 and DD-r²SCAN, and missed in the other two. 55 of 57 were found, and missed by 0.13 eV on average (10% of the gap), and by up to 0.67. DD-r²SCAN's missed by 0.13, HISS's by 0.18 and r²SCAN's by 0.28. Differences within a host missed by 0.14 eV, which is 90% of their mean size, though those over 0.2 eV had the right sign in 93% of pairs. The only three in oxides (Ga₂O₃ and ZnO) were all about 0.4 eV too shallow (34 to 71% of their depth). HSE06's gaps of GaN and AlN are 8% too narrow, and the other hybrids' 5 to 16% too wide. Oxides' gaps may be further off.", "relaxation_energies": "Missed. 20 were too large by 0.17 eV on average (53% of the measured mean), as an offset and not a factor, and the other hybrids' were larger still. In GaN about 0.07 eV of that comes from how the measured ones are defined. Changes within a host were good to 28%, and those over 0.1 eV had the right sign in 96% of pairs. Ten phonon energies were 37% too low, largely as they leave out the ions beyond the cell.", "light": "Missed. All 16 energies were too low, by 0.45 eV on average (17%; DD-r²SCAN's missed by 12% and HISS's by 11%) and by up to 1.3 in ZnO, though changes over 0.2 eV within a host all had the right sign. Ten widths in GaN were within 11% on average, but their order was unreliable.", "cross_sections": "Missed badly. 30 of 44 got a value. The 16 that release under three times their relaxation energy were off by a median factor of 10, and by up to 10⁵. The other 14 were off by a median factor of about 6,000, and by up to 10¹⁰ or more, nearly all too low, as were all 7 at attractive centres.", "barriers": "Missed. The cross-sections' own had a value for only 11, which missed by 0.02 eV on average, or as much as their size. Of the 16 classical barriers on the curves, 8 were under 0.1 eV, and the rest were 0.12 to 2.3 eV. So a high barrier or a small cross-section here doesn't show that the real capture is slow."}, "known_error": "A random sample, of 69 levels of 25 defects, was repeated in HSE06 in a cell about twice as large, at one k-point. In gaps over 2 eV the levels moved by 0.3% of the gap on average, the relaxation energies by 1.5% of their mean and the barriers by 5% of theirs. In narrower gaps those were 1.3%, 7% and 27%, the last mostly in a few cases. Cross-sections typically moved under twofold, but at worst by over 10⁵ (in Ge). By the later, fuller set of those repeats, about one in nine distances between the minima, and one in seven Huang–Rhys factors, moved by 10% or more. Searching 26 crossings in all coordinates changed their barriers by about 20% of their mean, and lowered 5 by over 0.1 eV. In a small cell, VASP's HSE06 repeated 172 sums of the two relaxation energies to 0.3% of their mean in the wider gaps, and to 0.5% in the narrower. In one more it ended in another electronic state, and was 55% higher. A barrier that rests on an extended curve is rough. Searching 61 defects again, with three times the random moves, found a lower state at 7 of their 183 stable charges (4%).", "definitions": "Q is the mass-weighted distance along the straight line from the higher charge's minimum (x = 0) to the lower's (x = 1). A charge's relaxation energy is its energy at the other's structure above its own minimum. Its phonon energy is from the cell's curvature along Q about that minimum, and its Huang–Rhys factor counts the phonons in its relaxation. A barrier on the curves is the least classical energy at which the two states meet, with the carrier at its band's edge. Tunnelling or a crossing off the line can make a real activation energy far lower, and a repulsive centre's field adds to it. Marcus's is (released − λ)²/4λ, for the mean relaxation energy λ, where the two are within twofold. A capture is inverted if it releases more than the final charge's relaxation energy. Light's energies are vertical ones, between the level and that band's edge. They're given where they lie in the gap and both charges keep the carrier on the defect, and don't show that it glows. A width is at half height, for a Gaussian. It takes one vibration along the line for all those in the cell, and so is narrower than they would give wherever soft and stiff ones both take part. A cross-section is for direct capture by many phonons alone, into one final structure, and is the coefficient over √(3kT/m), with the density-of-states mass. It leaves out capture through excited or hydrogen-like states, other vibrations, Auger capture and light, so a real one can be far larger. The carrier is taken to be in its band, though many oxides trap holes by themselves. A host's atom between the sites, with an empty site beside it, has sometimes just swung aside by about 1 Å, with its bonds whole. A small v is a vacancy.", "notes_with_values_in_HSE06_unless_they_name_another_method": ["Some of these results are doubtful; see the notes after them."], "band_gap_eV": {"HSE06": 8.11, "DD-r²SCAN": 10.15, "HISS": 9.45, "r²SCAN": 7.15}, "level_above_valence_band_eV": {"HSE06": 2.7, "DD-r²SCAN": 3.56, "HISS": 3.24, "r²SCAN": 1.72}, "distance_between_the_minima_u½Å": {"HSE06": 3.4, "DD-r²SCAN": 3.4, "HISS": 3.44, "r²SCAN": 3.28}, "longest_move_of_an_atom_Å": {"HSE06": 0.51, "DD-r²SCAN": 0.51, "HISS": 0.52, "r²SCAN": 0.48}, "part_of_each_relaxation_energy_from_ions_beyond_the_cell_eV": 0.39, "states": [{"charge": 2, "net_spin_μB": 0, "structure_in_HSE06": "One C lies between the sites, with 2 O at 1.51 to 1.57 Å and 3 Al at 2.05 to 2.17 Å. One Y lies on a 6-fold site of Al, with 6 O at 2.05 to 3.07 Å and 1 C at 3.05 Å. A 4-fold site of O is empty, 1.02 Å from the C and 2.14 Å from the Y. Those two atoms are 3.05 Å apart. Of the host's other atoms, these have drawn apart: O–Al from 1.97 to 2.66 Å.", "relaxation_energy_eV": {"HSE06": 2.06, "DD-r²SCAN": 2.18, "HISS": 2.23, "r²SCAN": 1.75}, "phonon_energy_meV": {"HSE06": 66, "DD-r²SCAN": 67, "HISS": 70, "r²SCAN": 58}, "Huang_Rhys_factor": {"HSE06": 29.0, "DD-r²SCAN": 30.0, "HISS": 30.0, "r²SCAN": 27.0}}, {"charge": 1, "net_spin_μB": 1, "structure_in_HSE06": "One C lies 0.61 Å from a 4-fold site of O, with 1 O at 1.53 Å, 3 Al at 1.99 to 2.10 Å and 1 Y at 2.49 Å. One Y lies on a 6-fold site of Al, with 6 O at 2.06 to 3.06 Å and 1 C at 2.49 Å. Those two atoms are 2.49 Å apart. Of the host's other atoms, these have drawn apart: O–Al from 1.97 to 2.78 Å.", "relaxation_energy_eV": {"HSE06": 4.32, "DD-r²SCAN": 4.66, "HISS": 4.72, "r²SCAN": 4.15}, "phonon_energy_meV": {"HSE06": 56, "DD-r²SCAN": 58, "HISS": 58, "r²SCAN": 56}, "Huang_Rhys_factor": {"HSE06": 74.0, "DD-r²SCAN": 78.0, "HISS": 78.0, "r²SCAN": 71.0}}], "electron_capture": {"reaction": "C_O–Y_Al(+2) + e⁻ → C_O–Y_Al(+1)", "centre": "attractive", "energy_released_eV": {"HSE06": 5.41, "DD-r²SCAN": 6.59, "HISS": 6.2, "r²SCAN": 5.43}, "barrier_rests_on_an_extended_curve_in": "HSE06, DD-r²SCAN and r²SCAN", "barrier_on_the_curves_eV": {"HSE06": "0.1 to 0.2, by where the extension begins", "DD-r²SCAN": "0.3 to 0.9, by where the extension begins"}, "emitted_light_eV": {"HSE06": 1.09, "DD-r²SCAN": 1.93, "HISS": 1.48, "r²SCAN": 1.28}, "its_width_at_0_K_eV": {"DD-r²SCAN": 0.95, "HISS": 0.9, "r²SCAN": 0.98}, "absorbed_light_that_frees_the_carrier_eV": {"HSE06": 7.47, "DD-r²SCAN": 8.77, "HISS": 8.44}, "doubts_on_the_cross_section": "An attractive centre often captures much faster through its hydrogen-like states.", "direct_multiphonon_cross_section_at_300_K_cm²": {"HISS": 3.6e-16, "r²SCAN": 1.3e-14}, "in_HSE06": {"coupling_eV_per_u½Å": 0.06, "coupling_taken_at": "C_O–Y_Al(+1)", "Sommerfeld_factor_at_300_K": 20.0}}, "hole_capture": {"reaction": "C_O–Y_Al(+1) + h⁺ → C_O–Y_Al(+2)", "centre": "repulsive", "energy_released_eV": {"HSE06": 2.7, "DD-r²SCAN": 3.56, "HISS": 3.24, "r²SCAN": 1.72}, "barrier_on_the_curves_eV": {"r²SCAN": 0.0}, "emitted_light_eV": {"HSE06": 0.64, "DD-r²SCAN": 1.38, "HISS": 1.01}, "its_width_at_0_K_eV": {"DD-r²SCAN": 0.63, "HISS": 0.63}, "absorbed_light_that_frees_the_carrier_eV": {"HSE06": 7.02, "DD-r²SCAN": 8.22, "HISS": 7.96, "r²SCAN": 5.87}, "doubts_on_the_cross_section": "In HSE06 and HISS the curves cross close to the minimum at which the coupling was taken, where a coupling that is linear in the move vanishes, so the cross-section may be off tenfold or more, mostly by being too small. With the coupling at C_O–Y_Al(+2) instead, HSE06 gives 1.3e-18 cm², though that coupling may be another orbital's.", "direct_multiphonon_cross_section_at_300_K_cm²": {"HSE06": 2.2e-20, "DD-r²SCAN": 5.9e-23, "HISS": 2e-21}, "its_range_among_the_hybrids_in_decades": 2.6, "in_HSE06": {"coupling_eV_per_u½Å": 0.027, "coupling_taken_at": "C_O–Y_Al(+1)", "Sommerfeld_factor_at_300_K": 0.0013, "coefficient_at_300_K_cm³_per_s": 1.7e-13, "cross_section_cm²": {"150 K": 2.2e-21, "450 K": 7.9e-20}, "its_activation_energy_near_300_K_eV": 0.08}}, "agreement_between_methods": {"the_level_lies": {"in the gap's lower half": "HSE06, DD-r²SCAN, HISS and r²SCAN"}, "the_lower_barrier_on_the_curves_is": {"the hole's": "HISS and r²SCAN"}, "the_electron's_capture_is": {"inverted": "HSE06, DD-r²SCAN, HISS and r²SCAN"}, "the_hole's_capture_is": {"inverted": "HSE06, DD-r²SCAN and HISS", "not inverted": "r²SCAN"}, "range_of_λ_among_the_hybrids_as_percent_of_its_mean": 9}, "atoms_in_HSE06": {"orbital_that_takes_the_carrier": "By Löwdin's projections at x = 0.4 and one k-point, which can make like atoms differ, it has 54% on C1 (mostly p), 19% on O2 (mostly p) and 7% on Y1 (mostly d), and 0% on the half of the atoms that is furthest from the defect.", "bonds_and_near_distances_that_change_most_Å_from_+2_to_+1": ["O2–C1 1.566 → 2.493", "C1–Y1 3.051 → 2.495", "O2–Al5 2.447 → 1.988", "Al3–C1 2.166 → 2.026", "Al4–O2 1.958 → 1.851", "Al6–O8 2.048 → 1.950"], "columns": "atom | place at x = 0, in Å from the defect's middle | move to x = 1, in Å | moments at x = 0 and 1, in μB | Bader charges likewise", "nearest_atoms": ["C1 | -0.10 0.81 -1.06 | 0.11 -0.31 0.36 | 0.00 0.56 | -0.52 -1.07", "Y1 | 0.42 -1.01 1.33 | 0.02 0.03 -0.07 | 0.00 0.07 | 2.20 2.19", "O1 | 0.98 0.44 -2.05 | -0.06 0.01 0.12 | 0.00 0.05 | -1.45 -1.43", "O2 | -1.00 1.56 -2.10 | -0.32 0.06 -0.39 | 0.00 0.06 | -1.44 -1.70", "Al1 | -2.11 0.24 -1.16 | 0.09 0.07 -0.04 | 0.00 0.05 | 2.56 2.56", "O3 | 1.46 -2.67 1.94 | 0.00 0.02 0.00 | 0.00 0.01 | -1.63 -1.64", "O4 | 1.32 0.74 1.90 | 0.01 -0.01 0.07 | 0.00 0.00 | -1.65 -1.65", "Al2 | 0.51 1.94 0.54 | 0.01 -0.04 0.07 | 0.00 0.03 | 2.55 2.56", "O5 | -1.55 -1.16 1.90 | 0.03 -0.01 0.01 | 0.00 0.00 | -1.65 -1.65", "Al3 | 0.28 -1.25 -1.64 | -0.02 -0.04 0.01 | 0.00 0.04 | 2.57 2.57", "O6 | 1.87 -1.09 -0.34 | 0.08 -0.07 0.00 | 0.00 0.04 | -1.65 -1.64", "O7 | -0.42 -2.35 -0.35 | 0.02 -0.07 0.00 | 0.00 0.01 | -1.69 -1.69", "Al4 | -1.96 3.15 -1.49 | -0.02 -0.05 -0.10 | 0.00 0.01 | 2.59 2.59", "Al5 | -2.01 0.18 -3.86 | 0.01 0.11 0.05 | 0.00 0.00 | 2.58 2.59", "O8 | -2.83 1.67 -4.55 | -0.07 0.01 -0.07 | 0.00 0.00 | -1.72 -1.72", "Al6 | -4.35 1.68 -5.92 | 0.00 0.01 0.00 | 0.00 0.00 | 2.59 2.59"]}, "curves_in_HSE06": {"columns": "x | Q in u½Å | the cell's energy in eV above its own minimum, of C_O–Y_Al(+2) | of C_O–Y_Al(+1). Brackets mark a point that the curve leaves out, as one charge's electrons are changing their state there or before it, and a dash one that wasn't obtained.", "points": ["-0.45 | -1.53 | 2.683 | –", "-0.36 | -1.24 | 1.462 | –", "-0.26 | -0.90 | 0.622 | (5.507)", "-0.21 | -0.72 | 0.356 | (5.123)", "0.00 | 0.00 | 0.000 | (3.928)", "0.20 | 0.68 | 0.148 | 2.646", "0.40 | 1.36 | 0.442 | 1.490", "0.60 | 2.04 | 0.788 | 0.663", "0.80 | 2.72 | 1.180 | 0.168", "1.00 | 3.40 | 1.661 | 0.000", "1.18 | 4.03 | 2.238 | 0.149", "1.37 | 4.65 | 3.006 | 0.614", "1.55 | 5.26 | 4.021 | 1.418", "1.73 | 5.87 | 5.374 | 2.624"]}, "host_crystal": {"primitive_cell_Å": ["-4.7596 0.0000 0.0000", "2.3798 -4.1219 0.0000", "-2.3798 1.3740 4.3321"], "supercell_matrix": [[-2, -3, -1], [0, 2, -1], [3, 0, -1]], "nearest_image_Å": 12.7, "means_over_directions_in_r²SCAN": {"optical_permittivity": 3.1, "static_permittivity": 10.1, "mean_longitudinal_optical_phonon_meV": 108}, "masses_of_one_band_and_valley_in_HSE06": {"electron": {"density_of_states": 0.38, "harmonic_mean": 0.38}, "hole": {"density_of_states": 2.1, "harmonic_mean": 0.9}}}, "notes_on_the_results": {"notes_with_values_in_HSE06_unless_they_name_another_method": ["This C_O–Y_Al(+2) lies 0.32 eV above the lowest that was found at that charge, and so is metastable. The level between the two charges' lowest states is at 3.02 eV from the valence band's edge.", "In C_O–Y_Al(+2), C has left its site.", "The search for starts, in HSE06 or r²SCAN, met a state well under its own lowest C_O–Y_Al(+2), at this charge or another, in which the host had rearranged further or another defect had formed. That state wasn't taken as a start.", "At the other charge's structure C_O–Y_Al(+2) has a lower electronic state than the one whose values are given: by 0.12 eV in HSE06 (net spin 0 μB), 0.27 eV in DD-r²SCAN (net spin 0 μB), 0.18 eV in HISS (net spin 0 μB) and 0.13 eV in r²SCAN (net spin 0 μB).", "The search for starts, in HSE06 or r²SCAN, met a state well under its own lowest C_O–Y_Al(+1), at this charge or another, in which the host had rearranged further or another defect had formed. That state wasn't taken as a start.", "In HSE06 the carrier changes its orbital on the defect between the minima. The curves keep to one orbital, so barriers beyond that change are less sure.", "In DD-r²SCAN the range of the electron's barrier includes an extension from a point at which two orbitals seem to mix, which tends to be too high."]}, "run_times": ["HSE06 relaxation and search for lower electronic states in our DFT code, 4 runs (190 atoms): 19 to 33 s each on one H100.", "HSE06 in our DFT code: both charges' relaxations, the points of both curves, and the searches for lower electronic states (190 atoms): 213 s on one H100.", "HSE06 relaxation of the perfect supercell, and band edges in the primitive cell, in our DFT code (190 atoms): 22 s on one H200.", "HSE06 electron–phonon couplings with the band edges in our DFT code (190 atoms): 121 s on one H100.", "DD-r²SCAN in our DFT code: both charges' relaxations, the points of both curves, and the searches for lower electronic states (190 atoms): 247 s on one H100.", "DD-r²SCAN relaxation of the perfect supercell, and band edges in the primitive cell, in our DFT code (190 atoms): 14 s on one H200.", "HISS in our DFT code: both charges' relaxations, the points of both curves, and the searches for lower electronic states (190 atoms): 252 s on one H100.", "HISS relaxation of the perfect supercell, and band edges in the primitive cell, in our DFT code (190 atoms): 28 s on one H200.", "r²SCAN in our DFT code: both charges' relaxations, the points of both curves, and the searches for lower electronic states (190 atoms): 685 s on 32 vCPUs (AMD EPYC 9755).", "r²SCAN relaxation of the perfect supercell, and band edges in the primitive cell, in our DFT code (190 atoms): 12 s on 32 vCPUs (AMD EPYC)."]}